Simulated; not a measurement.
{"formula": "Nb5Co", "space_group": "Cmmm", "property": "relaxed structure and formation energy", "method": {"name": "r²SCAN", "program": "dft", "known_error": "On magnetic metals in our tests, it missed measured formation enthalpies by 0.08 eV per atom and volumes by 2% on average. Its competing phases and elements may have used any of our builds. Put on one zero, their energies agreed within 0.13 meV per atom in nine of ten, but about one magnetic run in fifty ended in another state."}, "notes": ["A learned potential took the relaxation's first steps, and DFT finished it. No distortion of lower symmetry was looked for, except any that an order of spins or orbitals brings, so the crystal may be unstable against one.", "The hull is built from a list of measured and predicted phases of these elements, in the same method. Most of those were relaxed by a learned potential and then loosely by DFT, which in a few left the potential's cell as it was.", "In our tests the cohesive energies of 22 transition metals missed by 0.4 eV per atom on average, and a compound carries its elements' errors in proportion.", "The states at the Fermi level are averaged over about 0.1 eV.", "A label such as Nb1 counts that element's sites, in the structure's order.", "The formation energy is relative to bcc Nb and ferromagnetic fcc Co (lower in r²SCAN than its usual form).", "Our list of phases has no other structure of this formula, so none was compared.", "r²SCAN puts the magnetic metals Cr, Fe and Co too low in energy beside many of their compounds, so one that has been made can seem unstable, most of all where that element is among its competing phases. In our tests, the formation energies of CoSb, Co₂P, Zr₂Co, HfCo₂, FeGe, FeSi and Cr₃Si lay about 0.1 to 0.2 eV per atom above measured ones, but those of Pt's alloys with Cr or Fe (CrPt₃, FePt, FePt₃ and Fe₃Pt) lay about as far below.", "r²SCAN can give a metal moments that are too large, or that the real one lacks, and can choose the wrong order."], "caution": "Some of these results are doubtful; see the notes after them.", "structure": {"cell": {"a": 4.578, "b": 13.542, "c": 3.262}, "sites": [["Nb", "2a", 0, 0, 0], ["Nb", "4i", 0, 0.3396, 0], ["Nb", "4j", 0, 0.1641, 0.5], ["Co", "2c", 0.5, 0, 0.5]], "relaxed_in": "r²SCAN", "before_relaxation": {"source": "a calculated one from the Alexandria database", "space_group": "Cmmm", "cell": {"a": 4.601, "b": 13.517, "c": 3.278}, "sites": [["Nb", "2a", 0, 0, 0], ["Nb", "4i", 0, 0.3398, 0], ["Nb", "4j", 0, 0.1642, 0.5], ["Co", "2c", 0.5, 0, 0.5]]}}, "values": {"formation_energy_eV_per_atom": 0.002, "energy_above_hull_meV_per_atom": 49, "cohesive_energy_eV_per_atom": 6.15, "band_gap_eV": 0.0, "states_at_fermi_level_per_eV_per_atom": 0.89, "unenhanced_sommerfeld_coefficient_mJ_per_K2_per_mol_of_atoms": 2.11, "density_g_per_cm3": 8.6, "volume_Å3_per_atom": 16.85, "magnetic_order": "ferromagnetic", "kind_of_order_is_decided_in_this_method": true, "net_moment_μB_per_formula_unit": 0.84, "dimensions_of_bonding": 3, "is_polar": false, "nearest_neighbours_Å": {"Nb–Co": 2.72, "Nb–Nb": 2.76}, "neighbours": {"Nb1": "10 Nb (4 at 2.76, 4 at 3.16 and 2 at 3.26 Å) and 4 Co at 2.81 Å", "Nb2": "2 Co at 2.72 Å and 12 Nb at 2.81 to 3.34 Å", "Nb3": "12 Nb (8 at 2.76 to 2.88 and 4 at 3.26 Å) and 2 Co at 3.19 Å", "Co": "12 Nb (4 at 2.72, 4 at 2.81 and 4 at 3.19 Å)"}, "shortest_distances_of_other_pairs_Å": {"Co–Co": 3.26}, "lowest_mixture_of_other_formulas": [{"formula": "Nb2Co", "space_group": "I4/mcm", "share_of_atoms": 0.5, "formation_energy_eV_per_atom": -0.094, "structure_is_by_analogy": true}, {"formula": "Nb", "share_of_atoms": 0.5}], "energy_above_that_mixture_meV_per_atom": 49}, "notes_on_the_results": {"notes": ["A non-collinear magnetic order, of which none was calculated, is likely to be lower."]}, "run_times": {"relaxation_and_ground_state": ["The learned potential PET-OMat, first guess at the structure, which DFT may not use (6 atoms): 9 s on 4 vCPUs (AMD EPYC).", "r²SCAN single point, 15 runs: from 4 s (6 atoms, 320 k-points, light settings) to 2.3 min (24 atoms, 216 k-points, spin-polarised) on 4 vCPUs, summing to 7.3 min.", "r²SCAN relaxation, 4 runs (spin-polarised): from 28 s (6 atoms, 384 k-points, 5 steps) to 3.6 min (24 atoms, 96 k-points, 6 steps) on 4 vCPUs (Intel Xeon), summing to 5.4 min.", "r²SCAN relaxation (12 atoms, 432 k-points, spin-polarised, 5 steps): 44 s on 16 vCPUs (Intel Xeon).", "r²SCAN relaxation (24 atoms, 216 k-points, spin-polarised, 4 steps): 5 s on one H100 GPU.", "r²SCAN single point with band energies (6 atoms, 864 k-points, bands at 358 k-points, spin-polarised): 26 s on 4 vCPUs (AMD EPYC 9R45).", "Together these used 65 vCPU-minutes and 5 s of an H100."]}}